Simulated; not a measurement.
{"formula": "C18H20N6O6", "space_group": "P-1", "property": "effective masses", "method": {"name": "r²SCAN+rVV10 without spin–orbit coupling or phonons, as the bare bands' conductivity masses, averaged over each edge's carriers at 300 K", "program": "The DFT code and BoltzTraP2 26.3.1"}, "notes": ["A carrier's mass is the harmonic mean over directions.", "The distance to the next band is the least at one k-point, among the states within 0.1 eV of the edge.", "A density-of-states mass gives the effective density of states at 300 K, and can lie under the conductivity mass where a band isn't parabolic.", "Values are capped at 50 mₑ. A heavier mass is only rough, and the interpolation's noise can make it far too light.", "Coordinates of k are in the reciprocal axes of the conventional cell.", "The remaining notes are on the crystal's structure and ground state.", "In a crystal of molecules, the gap in r²SCAN+rVV10 was typically 35 to 45% narrower than by G₀W₀ in our tests."], "caution": "The crystal's structure or ground state is in some doubt; see the notes after the results.", "values": {"electron_mass_mₑ": 6.2, "electron_masses_by_direction_mₑ": {"at 17° from [1−10]": 4.4, "at 12° from [101]": 5.5, "at 5° from [11−1]": 14}, "electron_density_of_states_mass_mₑ": 5.1, "effective_density_of_conduction_states_at_300_K_per_cm3": 2.9e+20, "conduction_bottom_at": "zone-boundary point k = (0.5, 0.5, 0)", "distance_to_the_next_conduction_band_eV": 0.16, "hole_mass_mₑ": 8.3, "hole_masses_by_direction_mₑ": {"at 6° from [1−11]": 4.8, "at 4° from [1−1−1]": 7.3, "at 18° from [11−1]": "over 50"}, "hole_density_of_states_mass_mₑ": 7.4, "effective_density_of_valence_states_at_300_K_per_cm3": 5e+20, "valence_top_at": "zone-boundary point k = (0.5, 0, 0.5)", "distance_to_the_next_valence_band_eV": 0.03}, "structure": {"cell": {"a": 7.45, "b": 8.532, "c": 8.552, "alpha": 65.75, "beta": 75.24, "gamma": 65.55}, "sites": [["C", "2i", 0.0138, 0.1321, 0.3403], ["C", "2i", 0.1724, 0.872, 0.5783], ["C", "2i", 0.1848, 0.0059, 0.4175], ["C", "2i", 0.1659, 0.6573, 0.2903], ["C", "2i", 0.1761, 0.4956, 0.2752], ["C", "2i", 0.206, 0.7905, 0.1448], ["C", "2i", 0.228, 0.4731, 0.1181], ["C", "2i", 0.2708, 0.6128, 0.9702], ["C", "2i", 0.3608, 0.7323, 0.6566], ["H", "2i", 0.0256, 0.2342, 0.2144], ["H", "2i", 0.1284, 0.6776, 0.4129], ["H", "2i", 0.1479, 0.3862, 0.3891], ["H", "2i", 0.2017, 0.9202, 0.1407], ["H", "2i", 0.2422, 0.3496, 0.1007], ["H", "2i", 0.2812, 0.8778, 0.8851], ["H", "2i", 0.3295, 0.01, 0.3525], ["H", "2i", 0.3202, 0.4811, 0.8041], ["H", "2i", 0.4455, 0.8014, 0.6742], ["H", "2i", 0.456, 0.6634, 0.5663], ["O", "2i", 0.2528, 0.1772, 0.9415], ["O", "2i", 0.3189, 0.0781, 0.7283], ["O", "2i", 0.3193, 0.3479, 0.6803], ["N", "2i", 0.2557, 0.7681, 0.9892], ["N", "2i", 0.2969, 0.201, 0.7845], ["N", "2i", 0.3294, 0.5918, 0.8167]], "relaxed_in": "r²SCAN+rVV10", "starting_structure": "a measured one from the Crystallography Open Database"}, "ground_state": {"method": "r²SCAN+rVV10", "program": "dft", "energy_above_hull_meV_per_atom": 340, "magnetic_order": "none"}, "notes_on_the_results": {"notes": ["Holes, whose edge lies at the zone-boundary point k = (0.5, 0, 0.5): 4.80 mₑ at 6° from [1−11], 7.27 at 4° from [1−1−1] and 63 at 18° from [11−1], with a harmonic mean of 8.29. Their density-of-states mass, with all bands and valleys, is 7.39 mₑ. At the edge's own wavevector, the next band lies 0.20 eV lower. Among the states within 0.1 eV of the edge, that vertical distance falls to about 0.03 eV.", "The remaining notes are on the crystal's structure and ground state.", "Its volume ends 6% smaller and its cell's a ends 6% shorter than in the measured structure from which it began. The calculation leaves out thermal and zero-point expansion."], "on_the_method": {"known_error": "We have no test on crystals of molecules or on bands as narrow as its electrons' and holes', whose masses depend strongly on the functional, and whose real carriers often hop as small polarons."}}, "run_times": {"this_property": ["r²SCAN+rVV10 single point with band energies, 5 runs (50 atoms, 3×3×3 k-mesh): from 8 s (bands at 27 k-points) to 39 s (bands at 320 k-points) on 16 vCPUs (AMD EPYC), summing to 2.0 min.", "BoltzTraP2, band interpolation and Boltzmann transport (50 atoms, 7 bands, 356 irreducible k-points): 7 s on 4 vCPUs (AMD EPYC).", "Together these used 32 vCPU-minutes."]}}